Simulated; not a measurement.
{"formula": "C6H6CaCl2N2O", "space_group": "Pc", "property": "one free layer's structure and bands, and the energy to peel it off the crystal", "method": {"name": "r²SCAN+rVV10, with HSE06 for the gap that is marked so", "program": "dft", "known_error": "In our tests its exfoliation energies lay within the wide scatter of measurements for three crystals and 35% under the one measurement for a fourth, the gaps of 11 monolayers were on average a fifth narrower than tunnelling spectra give on a substrate (which itself narrows them), and the ionisation energies of three dichalcogenides were within 0.15 eV of the usual values on a substrate, so that with the narrow gaps their affinities came out 0.4 to 0.6 eV too large, while wide-gap BN's ionisation energy was 1.5 eV too small. Those tests were all without HSE06."}, "notes": ["The layers touch through hydrogen atoms and may be held by hydrogen bonds, which hold none of the crystals in our tests.", "Here k is in the reciprocal vectors of the layer's cell.", "The layer's values leave out spin–orbit coupling.", "The shortest contact between the crystal's layers is H–Cl.", "The layer was relaxed with about 14 Å of vacuum between its images, keeping its symmetry, and wasn't tested for distortions or unstable vibrations. Its cell is converged to about 0.3% by its stress, with any steps made between relaxations in fixed cells.", "The space group and the ground state are the bulk crystal's, as are the sizes of the errors in the later notes, though their warnings about the method hold for the layer too.", "The remaining notes are on the crystal's structure and ground state.", "The gap in r²SCAN+rVV10 is typically 20 to 30% too narrow, by our tests."], "caution": "Some of these results are doubtful; see the notes after them.", "values": {"exfoliation_energy_meV_per_Å2": 30.0, "exfoliation_energy_meV_per_atom": 48, "layer_band_gap_eV": 3.24, "layer_gap_is_direct": null, "layer_least_direct_gap_eV": 3.27, "layer_least_direct_gap_at": "k = (0.5, −0.5)", "layer_band_gap_hse06_eV": 4.19, "layer_ionisation_energy_eV": 5.83, "layer_electron_affinity_eV": 2.59, "layer_magnetic_order": "none", "layer_thickness_between_outermost_nuclei_Å": 11.16, "layer_strain_when_freed_percent": {"least": 0.6, "greatest": 0.9}, "layer_spacing_in_the_crystal_Å": 8.15, "shortest_contact_between_layers_Å": 2.29}, "structure": {"free_layer": {"layer_group_in_its_standard_setting": "p11a", "cell": {"a": 3.91, "b": 14.979, "gamma": 96.79}, "columns": ["element", "x", "y", "height_Å"], "atoms": [["Ca", 0.4815, 0.4903, -0.958], ["Ca", 0.9815, 0.9903, 0.958], ["C", 0.6856, 0.694, -4.511], ["C", 0.8318, 0.7748, -3.967], ["C", 0.5619, 0.6248, -3.652], ["C", 0.8437, 0.7845, -2.582], ["C", 0.9908, 0.8681, -1.882], ["C", 0.7077, 0.7117, -1.799], ["C", 0.2077, 0.2117, 1.799], ["C", 0.4908, 0.3681, 1.882], ["C", 0.3437, 0.2846, 2.582], ["C", 0.0619, 0.1248, 3.652], ["C", 0.3318, 0.2748, 3.967], ["C", 0.1856, 0.1941, 4.511], ["O", 0.9206, 0.8794, -0.693], ["O", 0.4207, 0.3794, 0.693], ["N", 0.1924, 0.9297, -2.585], ["N", 0.5742, 0.6334, -2.321], ["N", 0.0742, 0.1334, 2.321], ["N", 0.6924, 0.4297, 2.585], ["H", 0.6691, 0.6842, -5.582], ["H", 0.9298, 0.8296, -4.623], ["H", 0.4492, 0.5599, -4.026], ["H", 0.2814, 0.9151, -3.491], ["H", 0.3116, 0.9843, -2.078], ["H", 0.7135, 0.7168, -0.718], ["H", 0.2135, 0.2168, 0.718], ["H", 0.8116, 0.4843, 2.078], ["H", 0.7814, 0.4151, 3.491], ["H", 0.9492, 0.0599, 4.026], ["H", 0.4298, 0.3296, 4.623], ["H", 0.1691, 0.1842, 5.582], ["Cl", 0.9581, 0.4356, -2.593], ["Cl", 0.5266, 0.0742, -0.508], ["Cl", 0.0266, 0.5742, 0.508], ["Cl", 0.4581, 0.9356, 2.593]], "relaxed_in": "r²SCAN+rVV10"}, "bulk_crystal": {"cell": {"a": 3.883, "b": 8.152, "c": 14.905, "beta": 98.07}, "sites": [["Ca", "2a", 0.004, 0.073, -0.0036], ["C", "2a", -0.0424, 0.4516, 0.3148], ["C", "2a", 0.0192, 0.2203, 0.7849], ["C", "2a", 0.0512, 0.4973, 0.7328], ["C", "2a", 0.0762, 0.3296, 0.7166], ["C", "2a", 0.152, 0.2593, 0.6295], ["C", "2a", 0.9078, 0.4307, 0.8789], ["O", "2a", 0.0848, 0.1125, 0.6121], ["N", "2a", 0.2874, 0.3566, 0.5717], ["N", "2a", 0.9439, 0.2692, 0.8654], ["H", "2a", 0.0411, 0.0894, 0.7742], ["H", "2a", 0.0942, 0.4123, 0.1823], ["H", "2a", 0.3587, 0.4747, 0.5855], ["H", "2a", 0.3495, 0.304, 0.5141], ["H", "2a", 0.8371, 0.4655, 0.9442], ["H", "2a", 0.9245, 0.3229, 0.3291], ["Cl", "2a", 0.4656, 0.1037, 0.4114], ["Cl", "2a", 0.5446, 0.2603, 0.0727]], "relaxed_in": "r²SCAN+rVV10", "starting_structure": "a measured one from the Crystallography Open Database"}}, "ground_state": {"method": "r²SCAN+rVV10", "program": "dft", "energy_above_hull_meV_per_atom": 167, "magnetic_order": "none"}, "notes_on_the_results": {"notes": ["The layer's gap comes out indirect, with its valence top at Γ and its conduction bottom at k = (0.5, −0.5), but by under 0.1 eV, too little for the method to settle.", "In HSE06, by the DFT code, at the same positions and without spin–orbit coupling, the layer's gap is 4.19 eV, direct or nearly so. The crystal's gap in HSE06 is 4.79 eV."]}, "run_times": {"this_property": ["r²SCAN+rVV10 single point, 5 runs (36 atoms): from 19 s to 23 s (both of those: 12 k-points, cell with vacuum) on 16 vCPUs (AMD EPYC), summing to 1.7 min.", "r²SCAN+rVV10 relaxation in a fixed cell, 10 runs (36 atoms, 12 k-points, cell with vacuum): from 32 s (5 steps) to 89 s (20 steps) on 16 vCPUs (AMD EPYC), summing to 8.8 min.", "r²SCAN+rVV10 single point with band energies, 2 runs (36 atoms, 12 k-points, cell with vacuum): 47 s (bands at 30 k-points) and 75 s (bands at 58 k-points) on 16 vCPUs (AMD EPYC).", "HSE06 single point with band energies (36 atoms, 6 k-points, bands at 4 k-points, cell with vacuum): 70 s on 32 vCPUs (AMD EPYC).", "HSE06 single point with band energies (36 atoms, 20 k-points, bands at 2 k-points): 52 s on 16 vCPUs (AMD EPYC).", "Together these used 4.2 vCPU-hours."]}}